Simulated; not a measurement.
{"formula": "LaAgOS", "space_group": "P4/nmm", "property": "lattice thermal conductivity", "of": {"temperature_K": 600}, "method": {"name": "the phonons' Boltzmann equation with three-phonon, four-phonon and isotope scattering, and wave-like tunnelling between branches, on forces from r²SCAN", "program": "The DFT code, phono3py 4.13 and FourPhonon 1.3, with our own scripts for the force constants", "known_error": "In our tests near 300 K, some in PBEsol, crystals that were too anharmonic for this method or had imaginary modes came out at 0.3 to 4 times the measured value."}, "notes": ["Wavevectors q are in the reciprocal axes of the conventional cell.", "The remaining notes are on the crystal's structure and ground state.", "r²SCAN puts Cu's and Ag's filled d levels too high, so such a compound's gap is typically 0.6 to 1.1 eV too narrow, and can close."], "caution": "Some of these results are doubtful; see the notes after them.", "structure": {"origin_choice": 2, "cell": {"a": 4.069, "c": 9.1}, "sites": [["Ag", "2a", 0.75, 0.25, 0], ["La", "2c", 0.25, 0.25, 0.3646], ["O", "2b", 0.75, 0.25, 0.5], ["S", "2c", 0.25, 0.25, 0.8081]], "relaxed_in": "r²SCAN", "starting_structure": "a measured one from the Crystallography Open Database"}, "values": {"conductivity_W_per_m_K": null}, "ground_state": {"method": "r²SCAN", "program": "dft", "energy_above_hull_meV_per_atom": 0, "magnetic_order": "none"}, "notes_on_the_results": {"notes": ["The conductivity isn't settled, since at 600 K the calculated widths of its phonons are on average 30.2% of their frequencies, counting none as over 100%, and we trust this perturbation theory only up to 8%. Without four-phonon scattering, whose calculated rates are unsure once they are so high, the mean width would be 18.5%. The fitted force constants give no imaginary phonon.", "The solution itself came to 1.06 W/(m K), as a mean over directions. That and the figures below may be far off, and count as no values. In our tests, crystals that were too anharmonic mostly came out at 0.4 to 0.9 times their measured conductivities, but CuI at 4 times. The force constants were fitted to the forces in 90 randomly displaced supercells, with Born charges found by perturbation theory with r²SCAN.", "By direction, the solution came to 1.43 W/(m K) in the plane of a and b, and 0.34 along c.", "The heat capacity is 2.14 MJ/(m³ K). In displacements as large as classical thermal motion's, the cubic forces are 25% of the harmonic ones. The strongest bonds set that figure, which says little of a loosely held atom. Over all the modes, most of which carry little heat, the phonons' widths are on average 30.2% of their frequencies, and would be 18.5% without four-phonon scattering. Four-phonon collisions make 24% of the scattering of those that carry the heat.", "Half of the heat is carried by phonons below 309 cm⁻¹, and nine tenths below 416, in a spectrum that reaches 538. Half is carried by free paths of over 1.4 nm, in modes that hold 9.2% of the heat capacity. Half is carried by phonons that are faster than 2.6 km/s, and half by those that live longer than 0.42 ps. These medians follow whichever modes still carry the heat, so more scattering can raise them. Those figures are of the mean over directions. In the worst one, half of the heat is carried by modes that hold 0.10% of the heat capacity, and the carriers' velocities have a median component that way of 2.0 km/s, and their lifetimes a median of 0.54 ps. In the best, those are 6.7%, 2.1 km/s and 0.41 ps.", "By frequency, in steps of 50 cm⁻¹ from zero, the shares of the heat are 12, 19, 9, 3, 1, 3, 23, 18, 5 and 5%, with 2% above 500. By branch, counted from the lowest at each wavevector, the first 6 carry 5, 5, 3, 4, 7 and 4%, and the other 18 together 72%.", "These are the 8 modes with the largest shares of the heat on this mesh of 1,183 wavevectors, each with its number of equivalent wavevectors, its frequency, speed and lifetime, and their joint share: branch 21 at q = (1/13, 0, 1/7), ×8, 369 cm⁻¹, 12 km/s, 0.43 ps, 1.5%; branch 21 at q = (1/13, 0, 2/7), ×8, 343 cm⁻¹, 9.4 km/s, 0.60 ps, 1.3%; branch 1 at q = (1/13, 0, 0), ×4, 14 cm⁻¹, 2.2 km/s, 9.1 ps, 1.0%; branch 3 at q = (0, 0, 1/7), ×2, 20 cm⁻¹, 3.8 km/s, 7.8 ps, 1.0%; branch 21 at q = (1/13, 0, 3/7), ×8, 335 cm⁻¹, 8.2 km/s, 0.51 ps, 0.8%; branch 1 at q = (1/13, 0, 1/7), ×8, 18 cm⁻¹, 2.0 km/s, 5.4 ps, 0.8%; branch 21 at q = (1/13, 1/13, 3/7), ×8, 360 cm⁻¹, 8.8 km/s, 0.44 ps, 0.8%; branch 2 at q = (1/13, 0, 0), ×4, 17 cm⁻¹, 2.5 km/s, 5.2 ps, 0.7%. The modes nearest Γ also stand for the longer waves that the mesh misses, so their shares, and those of the lowest frequencies, depend on the mesh. The four-phonon rates are sampled at random, so the lifetime and share of a mode that is scattered mostly that way can be far off.", "It would be 38% higher without four-phonon scattering, the same with one isotope of each element, and 3% lower by relaxation times, which treat every collision as resisting the flow. Tunnelling between modes gives 22% of it, or 0.24 W/(m K), which is left out of the shares of the heat above. In grains of 100 nm, whose walls scatter every phonon, it is 1.04 W/(m K), or 98% as much. Of the heat in those grains, tunnelling aside, half is carried below 310 cm⁻¹ and nine tenths below 417, and the lowest three branches carry 12%. With the bulk crystal's tunnelling, the conductivity within such a grain is 1.40 W/(m K) along a, 1.40 along b and 0.32 along c. Tunnelling isn't calculated again for the mean values without four-phonon scattering, with one isotope of each element and in grains, but is held at 0.24 W/(m K).", "By the fitted force constants, the lowest optical mode at Γ is 35 cm⁻¹, moving the atoms mostly perpendicular to c, with 62% of its kinetic energy on Ag and 33% on La; and the lowest mode of the waves that double the cell, at M, is 14 cm⁻¹, moving the atoms mostly perpendicular to c, with 100% of its kinetic energy on Ag. Under 40 cm⁻¹ the fit can be off by tens of cm⁻¹, and can hide a weak instability.", "At 600 K its phonons are strongly damped. Heat then also shifts their frequencies, which is left out, and can change the value by a third or more.", "A separate calculation of its harmonic spectrum, by frozen waves, found no imaginary mode at its own wavevectors."]}, "run_times": {"this_property": ["Drawing of randomly displaced supercells: 1 s on 4 vCPUs (Intel Xeon).", "r²SCAN single point, 82 runs: from 14 s (24 atoms, 12 k-points) to 52 s (40 atoms, 2×2×2 k-mesh) on 4 vCPUs (AMD EPYC), summing to 40 min.", "r²SCAN single point, 12 runs: from 14 s to 31 s (both of those: 40 atoms, 12 k-points) on 16 vCPUs, summing to 3.9 min.", "r²SCAN DFPT permittivity and Born charges with their ground state (8 atoms, 100 k-points, further k-points of its own for the field's response): 37 s on 4 vCPUs (AMD EPYC).", "phono3py and FourPhonon, phonon Boltzmann transport with three-phonon scattering and randomly sampled four-phonon processes, after a fit of force constants to given forces (8 atoms, 1,183 three-phonon q-points): 3.7 min on 16 vCPUs (AMD EPYC).", "Together these used 4.7 vCPU-hours."]}}